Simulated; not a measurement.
{"subject": "A step of wet etching: the Si–O bond of Si(OH)₃–OZr(OH)₃, attacked in water by F⁻, with 3 further water molecules", "context": "The cluster is a free molecule that stands for one site of a silicate of Zr, with no lattice to hold it. A metal starts with at most four neighbours here, fewer than it has in many solids, and so may react far more easily than its film. Its levels include its uptake of water, which is taken to be fast, so they aren't like for like with a nonmetal's. It can take up only the case's own few waters, which it shares with any second metal, so it may still have too few. The etchant is met in ammonium fluoride and buffered HF. Clusters and etchants are crossed systematically, so this needn't be a workable etch, and one step's rate isn't a film's etch rate.", "cluster_smiles": "[OH][Zr]([OH])([OH])[O:2][Si:1](O)(O)O", "etchant_smiles": "[F-:3]", "numbered_atoms": "1 is the centre, 2 leaves it, and 3 or an atom like it attacks. Protons on N, O, S and halogens are free to move, so the names are of the starting forms.", "total_charge": -1, "method": {"search": "A learned potential (OrbMol-v2), with a correction for the solvent that we fitted to DFT, searched at random for the complexes, intermediates and saddles, with protons passing directly or by way of the other molecules. It kept only paths on which the named etchant breaks the named bond, though a water may bind the centre too, and which leave the cluster's other bonds whole. So an attack by another of the molecules, on another bond or on a capping group may be faster. It also left out structures with a further bridge to a metal, which can be much lower. Most of that search ran on a quicker network that we taught to copy the potential, which then refined the lowest. A second search tried more of the waters on each metal, and other ways of sharing them and their protons, at the minima and saddles of the likelier paths, and a third did so again at those that then seemed to decide the barrier. DFT converged those that seemed clearly lower, and ωB97M-V chose among them. B3LYP-D4 binds each of a metal's ligands about 10 kJ/mol more weakly than ωB97M-V. That, and its liking for H₃O⁺, were then allowed for in choosing those forms, the paths and the side wells. All structures are closed shells, so no path by way of radicals, or of the solid's own electrons and holes, was searched.", "structures_and_vibrations": "B3LYP-D4 in PySCF, in a C-PCM continuum of water with SMD's radii (but at least 2 Å for metals), then converged the lowest candidates, followed each saddle downhill to both its ends by relaxations in short steps, and gave the vibrations, by differences of its forces. Its basis is def2-SVP on H to F, and def2-TZVP on heavier atoms without the main groups' f functions, with diffuse functions on N, chalcogens and halogens. Every structure, vibration and energy here is from DFT or beyond. ", "energies": "Final energies are single points by PySCF, in the def2-TZVPD basis with density fitting, in SMD's continuum of water at 25 °C, with SMD18's radii for Br and I and at least 2 Å for each metal. Elements past Kr have def2's scalar-relativistic core potentials, and there is no other relativity, no spin–orbit coupling and no counterpoise correction. The second continuum is C-PCM, with 1.2 times the van der Waals radii (1.32 Å for H, and at least 2.4 Å for metals) and no surface tensions. The values in a vacuum are on the same structures. There most ions with two or more negative charges don't bind their last electrons, which only the basis holds in. CCSD(T) is a composite estimate of its basis limit in a vacuum, with ωB97M-V's solvation energy added: Hartree–Fock in quadruple zeta, MP2's correlation extrapolated from triple and quadruple zeta (both by PySCF), and Psi4's DLPNO-CCSD(T) less its local MP2 in triple zeta, with its normal cut-offs, but for a tight one on pairs and looser ones on triples. The bases are jun-cc-pV(n+d)Z for H, B to F and Al to Cl, cc-pwCVnZ for the d block, and aug-cc-pwCVnZ less its highest diffuse shell for the heavier p block, with core potentials from Cu on. The d block's outer cores and the heavier p block's d shells are correlated, and other cores are frozen. On 14 small reactions of ours, the local approximation was 0.014 eV (0.6% of their mean size) from canonical CCSD(T) on average, and at most 0.04 eV (3%), and bound every complex a little too weakly.", "charges_and_bond_orders": "Charges, Wiberg's bond orders (both in intrinsic atomic orbitals) and frontier levels are ωB97M-V's in SMD. Atoms are numbered by their lines in that point's own structure, and angles are in degrees.", "free_energies": "A free energy adds to each method's energy the zero-point and thermal terms of a rigid rotor and harmonic oscillator, with Grimme's free-rotor entropy for soft modes, at 1 mol/L. Each state is the lowest arrangement that was found for it, with no symmetry number or entropy of conformers, so values are for one bond. Changes of conformer and of hydrogen bonds, the moves of protons away from an intermediate's centre or within the reactants' and products' complexes, and a metal's uptake of water are all taken to be fast.", "barriers_and_rates": "The barrier is the largest rise in free energy along the path, from the separate reactants, their complex, or any intermediate that is reached before that rise's top. B3LYP-D4, with estimated thermal terms, judges which minima off the path are so reached. But where such a minimum seemed deep enough to raise the barrier, and its way in lay within about 30 kJ/mol of that top, ωB97M-V at 25 °C settles it for all methods. Every method's barrier is along the path that is lowest by ωB97M-V, which needn't be its own lowest. Rates are Eyring's, with no tunnelling or recrossing. The continuum is that of pure water at 25 °C at every temperature, which is a rough stand-in for a hot or concentrated bath, and its own entropy is counted in the energy. Bringing molecules together costs a gas's entropy here, so a barrier from the separate reactants probably grows too fast with temperature, by roughly 15 kJ/mol in 100 K, and these rates give no reliable activation energy."}, "known_errors": "These calculations missed their check against measurements, in every method. On 31 measured rates of molecules in water, ωB97M-V's barriers are 13 kJ/mol (17%) off on average, which is over a hundredfold in rate. It orders 49 of 53 clearly different pairs of molecules' rates rightly, but its differences are about as far off as the measured ones are large. Against 19 etch rates of Si, Ge and their compounds, each taken as one site's barrier, it's 27 kJ/mol (30%) off, and orders only 16 of 21 clear pairs rightly, so it doesn't predict selectivities. Its 22 activation energies are 30 kJ/mol (51%) too low on average. No molecule tested an oxidation, fluoride's attack on Si, or any bond of Si or Ge but Si–O, and nothing tested HfO₂, ZrO₂, a low-k film or any III–V compound but AlN. For Si–O bonds, ωB97M-V's barriers are 13 kJ/mol (19%) too high on average for four methylsiloxanes with H₃O⁺ and OH⁻, but 30 (30%) too low against six etch rates of silica. In our own tests, three new searches in place of the one, with an earlier and less thorough way of following them up, moved 102 barriers by 4 kJ/mol (6%) on average, 13 of them by over 10, and by at most 26. Converging and vibrating the structures again in a triple-zeta basis on every atom moved 21 smaller cases' barriers by 1.2 kJ/mol (1.4%) on average, and by at most 4. The forces leave out the grid's response. Adding it, on a finer grid, moved 34 structures' free energies by 0.3 kJ/mol on average (0.4% of a typical barrier), and by at most 3.", "separate_reactants": {"about": "The zero of every level is the cluster alone at 1 mol/L, and the etchant together with its waters at 1 mol/L, each in the continuum. Its metal has taken up no more water there, so the other levels include any that it then binds.", "cluster": {"centre": "Si2", "centre's_charge": 1.95, "centre's_neighbours": [{"atoms": "Si2–O5", "group": "O(Zr), which leaves", "length_ang": 1.606, "bond_order": 0.8, "charge": -0.96, "hydrogen_bonds_accepted": 0}, {"atoms": "Si2–O1", "group": "OH", "length_ang": 1.646, "bond_order": 0.73, "charge": -0.92, "hydrogen_bonds_accepted": 0, "angle_from_the_leaving_atom": 112}, {"atoms": "Si2–O3", "group": "OH", "length_ang": 1.641, "bond_order": 0.73, "charge": -0.93, "hydrogen_bonds_accepted": 0, "angle_from_the_leaving_atom": 114}, {"atoms": "Si2–O4", "group": "OH", "length_ang": 1.641, "bond_order": 0.73, "charge": -0.92, "hydrogen_bonds_accepted": 0, "angle_from_the_leaving_atom": 107}], "highest_filled_eV": -11.077, "lowest_empty_eV": 0.472, "imaginary_modes_counted_as_real_per_cm": ["19i"]}, "etchant_with_its_waters": {"molecules": "F⁻ + 3 H₂O", "highest_filled_eV": -11.043, "imaginary_modes_counted_as_real_per_cm": ["44i"]}}, "mechanism": "associative: the centre takes a new group, and the bond breaks afterwards", "lowest_path_found": [{"point": "the reactants' complex", "molecules": "SiZrH₁₀O₉ + F⁻ + H₂O", "free_energy_at_25_C_kJ_per_mol": {"ωB97M-V": -42.7, "PBE0-D3(BJ)": -31.5, "r²SCAN-D4": -49.1, "LC-ωPBE-D3(BJ)": -34.1, "ωB97M-V in C-PCM": -73.9}, "energy_without_thermal_terms_by_ωB97M-V_kJ_per_mol": -134.2, "centre": "Si6", "centre's_charge": 1.91, "centre's_neighbours": [{"atoms": "Si6–O5", "group": "O(Zr), which leaves", "length_ang": 1.612, "bond_order": 0.81, "charge": -1.0, "hydrogen_bonds_accepted": 0}, {"atoms": "Si6–O7", "group": "OH", "length_ang": 1.636, "bond_order": 0.75, "charge": -0.96, "hydrogen_bonds_accepted": 0, "angle_from_the_leaving_atom": 112}, {"atoms": "Si6–O8", "group": "OH", "length_ang": 1.654, "bond_order": 0.71, "charge": -0.93, "hydrogen_bonds_accepted": 0, "angle_from_the_leaving_atom": 114}, {"atoms": "Si6–O9", "group": "OH", "length_ang": 1.652, "bond_order": 0.73, "charge": -0.96, "hydrogen_bonds_accepted": 0, "angle_from_the_leaving_atom": 108}]}, {"point": "saddle 1", "what": "Between the two ends of its descents, Si6–F10 forms.", "unstable_mode_per_cm": "182i", "that_mode_mostly_changes": ["Si6–F10"], "free_energy_at_25_C_kJ_per_mol": {"ωB97M-V": 25.3, "PBE0-D3(BJ)": 45.5, "r²SCAN-D4": 22.8, "LC-ωPBE-D3(BJ)": 39.9, "ωB97M-V in C-PCM": -0.3}, "energy_without_thermal_terms_by_ωB97M-V_kJ_per_mol": -77.8, "centre": "Si6", "centre's_charge": 1.91, "centre's_neighbours": [{"atoms": "Si6–O5", "group": "OH(Zr), which leaves", "length_ang": 1.689, "bond_order": 0.62, "charge": -0.84, "hydrogen_bonds_accepted": 0}, {"atoms": "Si6–O7", "group": "OH", "length_ang": 1.655, "bond_order": 0.71, "charge": -0.97, "hydrogen_bonds_accepted": 0, "angle_from_the_leaving_atom": 99}, {"atoms": "Si6–O8", "group": "OH", "length_ang": 1.644, "bond_order": 0.75, "charge": -0.91, "hydrogen_bonds_accepted": 0, "angle_from_the_leaving_atom": 118}, {"atoms": "Si6–O9", "group": "OH", "length_ang": 1.659, "bond_order": 0.71, "charge": -0.91, "hydrogen_bonds_accepted": 1, "angle_from_the_leaving_atom": 114}, {"atoms": "Si6–F10", "group": "F", "length_ang": 2.229, "bond_order": 0.21, "charge": -0.71, "hydrogen_bonds_accepted": 1, "angle_from_the_leaving_atom": 78}]}, {"point": "intermediate 1", "what": "an adduct", "molecules": "SiZrH₁₀O₉F⁻ + H₂O", "free_energy_at_25_C_kJ_per_mol": {"ωB97M-V": -10.0, "PBE0-D3(BJ)": 8.9, "r²SCAN-D4": -11.9, "LC-ωPBE-D3(BJ)": 1.6, "ωB97M-V in C-PCM": -42.3}, "energy_without_thermal_terms_by_ωB97M-V_kJ_per_mol": -106.9, "centre": "Si6", "centre's_charge": 1.9, "centre's_neighbours": [{"atoms": "Si6–O5", "group": "OH(Zr), which leaves", "length_ang": 1.807, "bond_order": 0.48, "charge": -0.85, "hydrogen_bonds_accepted": 0}, {"atoms": "Si6–O7", "group": "OH", "length_ang": 1.681, "bond_order": 0.7, "charge": -0.93, "hydrogen_bonds_accepted": 0, "angle_from_the_leaving_atom": 88}, {"atoms": "Si6–O8", "group": "OH", "length_ang": 1.701, "bond_order": 0.64, "charge": -0.89, "hydrogen_bonds_accepted": 1, "angle_from_the_leaving_atom": 88}, {"atoms": "Si6–O9", "group": "OH", "length_ang": 1.657, "bond_order": 0.73, "charge": -0.96, "hydrogen_bonds_accepted": 0, "angle_from_the_leaving_atom": 92}, {"atoms": "Si6–F10", "group": "F", "length_ang": 1.733, "bond_order": 0.48, "charge": -0.66, "hydrogen_bonds_accepted": 0, "angle_from_the_leaving_atom": 177}]}, {"point": "saddle 2", "what": "Between the two ends of its descents, Si6–O5 breaks.", "unstable_mode_per_cm": "182i", "that_mode_mostly_changes": ["O5–Si6"], "free_energy_at_25_C_kJ_per_mol": {"ωB97M-V": 12.2, "PBE0-D3(BJ)": 30.1, "r²SCAN-D4": 8.5, "LC-ωPBE-D3(BJ)": 26.7, "ωB97M-V in C-PCM": -14.3}, "energy_without_thermal_terms_by_ωB97M-V_kJ_per_mol": -86.4, "centre": "Si6", "centre's_charge": 1.93, "centre's_neighbours": [{"atoms": "Si6–O5", "group": "OH(Zr), which leaves", "length_ang": 2.255, "bond_order": 0.24, "charge": -0.85, "hydrogen_bonds_accepted": 1}, {"atoms": "Si6–O7", "group": "OH", "length_ang": 1.643, "bond_order": 0.75, "charge": -0.95, "hydrogen_bonds_accepted": 0, "angle_from_the_leaving_atom": 85}, {"atoms": "Si6–O8", "group": "OH", "length_ang": 1.659, "bond_order": 0.72, "charge": -0.92, "hydrogen_bonds_accepted": 0, "angle_from_the_leaving_atom": 83}, {"atoms": "Si6–O9", "group": "OH", "length_ang": 1.636, "bond_order": 0.76, "charge": -0.96, "hydrogen_bonds_accepted": 0, "angle_from_the_leaving_atom": 85}, {"atoms": "Si6–F10", "group": "F", "length_ang": 1.661, "bond_order": 0.54, "charge": -0.64, "hydrogen_bonds_accepted": 0, "angle_from_the_leaving_atom": 176}]}, {"point": "the products' complex", "molecules": "ZrH₇O₆⁻ + SiH₃O₃F + H₂O", "free_energy_at_25_C_kJ_per_mol": {"ωB97M-V": -9.5, "PBE0-D3(BJ)": -0.2, "r²SCAN-D4": -20.1, "LC-ωPBE-D3(BJ)": 2.1, "ωB97M-V in C-PCM": -41.3}, "energy_without_thermal_terms_by_ωB97M-V_kJ_per_mol": -100.5, "centre": "Si6", "centre's_charge": 1.98, "centre's_neighbours": [{"atoms": "Si6–O5", "group": "OH(Zr), which leaves", "length_ang": 3.477, "bond_order": 0, "charge": -0.85, "hydrogen_bonds_accepted": 1}, {"atoms": "Si6–O7", "group": "OH", "length_ang": 1.628, "bond_order": 0.77, "charge": -0.96, "hydrogen_bonds_accepted": 0}, {"atoms": "Si6–O8", "group": "OH", "length_ang": 1.625, "bond_order": 0.78, "charge": -0.97, "hydrogen_bonds_accepted": 0}, {"atoms": "Si6–O9", "group": "OH", "length_ang": 1.625, "bond_order": 0.77, "charge": -0.97, "hydrogen_bonds_accepted": 0}, {"atoms": "Si6–F10", "group": "F", "length_ang": 1.61, "bond_order": 0.62, "charge": -0.59, "hydrogen_bonds_accepted": 0}]}], "barrier": {"at_25_C_kJ_per_mol": {"ωB97M-V": 68.0, "PBE0-D3(BJ)": 77.0, "r²SCAN-D4": 71.9, "LC-ωPBE-D3(BJ)": 74.0, "ωB97M-V in C-PCM": 73.6}, "range_over_the_methods_kJ_per_mol": 9.0, "that_range_as_percent_of_ωB97M-V's_barrier": 13, "by_ωB97M-V_it_runs": "from the reactants' complex to saddle 1", "its_parts_by_ωB97M-V_kJ_per_mol": {"energy_in_a_vacuum": 30.7, "the_continuum": 25.8, "zero_point_energy": 6.1, "thermal_enthalpy": -4.1, "minus_T_times_entropy": 9.6}, "the_same_rise_by_the_structures'_B3LYP-D4_kJ_per_mol": 87.9}, "rates": [{"celsius": 25, "barrier_by_ωB97M-V_kJ_per_mol": 68.0, "log10_of_the_rate_per_second_with_1_mol_per_L_of_etchant": {"ωB97M-V": 0.9, "PBE0-D3(BJ)": -0.7, "r²SCAN-D4": 0.2, "LC-ωPBE-D3(BJ)": -0.2, "ωB97M-V in C-PCM": -0.1}}, {"celsius": 80, "barrier_by_ωB97M-V_kJ_per_mol": 69.4, "log10_of_the_rate_per_second_with_1_mol_per_L_of_etchant": {"ωB97M-V": 2.6, "PBE0-D3(BJ)": 1.3, "r²SCAN-D4": 2.0, "LC-ωPBE-D3(BJ)": 1.7, "ωB97M-V in C-PCM": 1.8}}], "another_path": {"mechanism": "associative: the centre takes a new group, and the bond breaks afterwards", "points": ["the reactants' complex", {"point": "saddle 3", "what": "Between the two ends of its descents, Si6–F10 forms.", "unstable_mode_per_cm": "160i", "that_mode_mostly_changes": ["Si6–F10"], "free_energy_at_25_C_kJ_per_mol": {"ωB97M-V": 3.2, "PBE0-D3(BJ)": 22.0, "r²SCAN-D4": 1.4, "LC-ωPBE-D3(BJ)": 17.1, "ωB97M-V in C-PCM": -26.6}, "energy_without_thermal_terms_by_ωB97M-V_kJ_per_mol": -94.1, "centre": "Si6", "centre's_charge": 1.88, "centre's_neighbours": [{"atoms": "Si6–O5", "group": "O(Zr), which leaves", "length_ang": 1.617, "bond_order": 0.79, "charge": -0.98, "hydrogen_bonds_accepted": 0}, {"atoms": "Si6–O7", "group": "OH", "length_ang": 1.71, "bond_order": 0.6, "charge": -0.9, "hydrogen_bonds_accepted": 1, "angle_from_the_leaving_atom": 98}, {"atoms": "Si6–O8", "group": "OH", "length_ang": 1.663, "bond_order": 0.72, "charge": -0.92, "hydrogen_bonds_accepted": 0, "angle_from_the_leaving_atom": 121}, {"atoms": "Si6–O9", "group": "OH", "length_ang": 1.686, "bond_order": 0.66, "charge": -0.9, "hydrogen_bonds_accepted": 1, "angle_from_the_leaving_atom": 116}, {"atoms": "Si6–F10", "group": "F", "length_ang": 2.103, "bond_order": 0.26, "charge": -0.68, "hydrogen_bonds_accepted": 1, "angle_from_the_leaving_atom": 87}], "other_imaginary_modes_counted_as_real_per_cm": ["38i"]}, {"point": "intermediate 2", "what": "an adduct", "molecules": "SiZrH₁₀O₉F⁻ + H₂O", "free_energy_at_25_C_kJ_per_mol": {"ωB97M-V": -8.4, "PBE0-D3(BJ)": 10.1, "r²SCAN-D4": -10.8, "LC-ωPBE-D3(BJ)": 4.3, "ωB97M-V in C-PCM": -37.4}, "energy_without_thermal_terms_by_ωB97M-V_kJ_per_mol": -107.5, "centre": "Si6", "centre's_charge": 1.88, "centre's_neighbours": [{"atoms": "Si6–O5", "group": "O(Zr), which leaves", "length_ang": 1.642, "bond_order": 0.74, "charge": -0.97, "hydrogen_bonds_accepted": 0}, {"atoms": "Si6–O7", "group": "OH", "length_ang": 1.764, "bond_order": 0.54, "charge": -0.9, "hydrogen_bonds_accepted": 1, "angle_from_the_leaving_atom": 92}, {"atoms": "Si6–O8", "group": "OH", "length_ang": 1.705, "bond_order": 0.63, "charge": -0.9, "hydrogen_bonds_accepted": 1, "angle_from_the_leaving_atom": 115}, {"atoms": "Si6–O9", "group": "OH", "length_ang": 1.682, "bond_order": 0.7, "charge": -0.92, "hydrogen_bonds_accepted": 0, "angle_from_the_leaving_atom": 123}, {"atoms": "Si6–F10", "group": "F", "length_ang": 1.802, "bond_order": 0.42, "charge": -0.64, "hydrogen_bonds_accepted": 1, "angle_from_the_leaving_atom": 91}]}, {"point": "saddle 4", "what": "Between the two ends of its descents, H20 moves from O13 to O5 and H24 moves from O3 to O13.", "unstable_mode_per_cm": "638i", "that_mode_mostly_changes": ["O13–H20", "O5–H20"], "free_energy_at_25_C_kJ_per_mol": {"ωB97M-V": 26.5, "PBE0-D3(BJ)": 37.3, "r²SCAN-D4": 12.7, "LC-ωPBE-D3(BJ)": 33.2, "ωB97M-V in C-PCM": -1.9}, "energy_without_thermal_terms_by_ωB97M-V_kJ_per_mol": -62.1, "centre": "Si6", "centre's_charge": 1.89, "centre's_neighbours": [{"atoms": "Si6–O5", "group": "OH(Zr), which leaves", "length_ang": 1.772, "bond_order": 0.53, "charge": -0.91, "hydrogen_bonds_accepted": 0}, {"atoms": "Si6–O7", "group": "OH", "length_ang": 1.708, "bond_order": 0.63, "charge": -0.89, "hydrogen_bonds_accepted": 1, "angle_from_the_leaving_atom": 89}, {"atoms": "Si6–O8", "group": "OH", "length_ang": 1.684, "bond_order": 0.69, "charge": -0.93, "hydrogen_bonds_accepted": 0, "angle_from_the_leaving_atom": 90}, {"atoms": "Si6–O9", "group": "OH", "length_ang": 1.666, "bond_order": 0.72, "charge": -0.95, "hydrogen_bonds_accepted": 0, "angle_from_the_leaving_atom": 95}, {"atoms": "Si6–F10", "group": "F", "length_ang": 1.752, "bond_order": 0.47, "charge": -0.67, "hydrogen_bonds_accepted": 0, "angle_from_the_leaving_atom": 176}], "other_changing_bonds": [{"atoms": "O3–H24", "length_ang": 1.074, "bond_order": 0.57}, {"atoms": "O5–H20", "length_ang": 1.137, "bond_order": 0.49}, {"atoms": "O13–H20", "length_ang": 1.314, "bond_order": 0.34}, {"atoms": "O13–H24", "length_ang": 1.41, "bond_order": 0.27}]}, "intermediate 1", "saddle 2", "the products' complex"], "barrier_at_25_C_kJ_per_mol": {"ωB97M-V": 69.2, "PBE0-D3(BJ)": 68.8, "r²SCAN-D4": 61.8, "LC-ωPBE-D3(BJ)": 67.3, "ωB97M-V in C-PCM": 72.0}}, "net_reaction": {"about": "That bond's reaction with the neutral reagent, between separate molecules in the continuum with no explicit water, each at 1 mol/L but for water, which is pure. Against eight measured equilibria, ωB97M-V's net reactions are 28 kJ/mol (109%) too favourable for the four in which HF replaces a borate's OH, and 6 (47%) off on average for the rest. Against the NBS tables (Wagman et al., J. Phys. Chem. Ref. Data 11, Suppl. 2, 1982), ωB97M-V in SMD hydrates a lone HF 14 kJ/mol (43%) too weakly, and a water 4 kJ/mol (16%) too strongly, which by itself makes the side with HF too high.", "smiles": "F + O[Si](O)(O)[O][Zr]([OH])([OH])[OH] >> O[Si](O)(O)F + [OH][Zr]([OH])([OH])[OH]", "free_energy_at_25_C_kJ_per_mol": {"ωB97M-V": -21.4, "PBE0-D3(BJ)": -19.5, "r²SCAN-D4": -25.3, "LC-ωPBE-D3(BJ)": -18.1, "CCSD(T)": -19.3, "ωB97M-V in C-PCM": -19.4}, "energy_without_thermal_terms_by_ωB97M-V_kJ_per_mol": -6.9}, "starts_in_the_search": 9995, "series": ["Si(OH)₃ bound to a metal through O, in which what changes is the group that leaves", "Si(OH)₃–OZr(OH)₃ with each etchant"], "structures_ang": {"the separate cluster": ["O 0.551 -0.863 -2.465", "Si 1.093 -1.087 -0.927", "O 0.850 -2.677 -0.603", "O 2.706 -0.822 -0.790", "O 0.374 -0.093 0.111", "Zr -0.959 0.975 1.136", "O -1.797 2.242 -0.129", "O -0.093 1.883 2.666", "O -2.342 -0.222 1.905", "H 0.480 0.044 -2.799", "H -1.749 3.208 -0.177", "H 3.302 -1.321 -1.368", "H -0.033 -3.050 -0.747", "H 0.793 2.274 2.696", "H -3.176 -0.490 1.492"], "the reactants' complex": ["O -1.461 1.634 1.593", "Zr -0.688 -0.269 1.361", "O -2.307 -1.423 1.681", "O 0.044 -0.368 3.243", "O -0.890 0.083 -0.665", "Si -0.958 1.303 -1.717", "O 0.414 1.449 -2.595", "O -2.111 1.109 -2.888", "O -1.298 2.684 -0.877", "F 2.446 0.464 -1.364", "O 0.391 -2.221 0.750", "O 1.920 -2.067 -1.398", "O 1.425 0.528 0.929", "H -1.401 2.096 2.441", "H -2.870 -1.834 1.012", "H 0.802 0.001 3.713", "H 1.240 1.092 -2.156", "H -3.034 1.207 -2.612", "H -1.389 2.492 0.096", "H -0.178 -3.000 0.658", "H 0.984 -2.200 -0.063", "H 2.750 -2.559 -1.313", "H 2.182 -1.103 -1.436", "H 2.117 0.388 1.592", "H 1.869 0.514 0.017"], "saddle 1": ["O -0.216 1.454 -2.980", "Zr 0.441 -0.107 -1.886", "O 2.213 0.631 -1.212", "O 1.222 -1.236 -3.360", "O -0.412 1.093 0.000", "Si -1.555 0.601 1.142", "O -2.810 0.255 0.121", "O -2.261 1.763 2.066", "O -1.258 -0.890 1.807", "F 0.182 1.125 2.439", "O 0.863 -1.594 -0.124", "O 2.293 -0.172 1.648", "O -1.392 -1.084 -1.754", "H -0.618 2.258 -2.623", "H 2.561 0.524 -0.313", "H 0.702 -1.835 -3.915", "H -2.482 -0.266 -0.656", "H -1.657 2.093 2.749", "H -0.550 -0.857 2.470", "H 1.478 -1.192 0.550", "H 0.062 -1.807 0.390", "H 2.765 -0.579 2.388", "H 1.530 0.337 2.046", "H -1.459 -1.997 -1.441", "H 0.361 1.482 0.445"], "intermediate 1": ["O -0.921 0.724 -2.866", "Zr -1.338 0.270 -0.951", "O -1.128 -1.783 -1.331", "O -1.149 2.194 -0.162", "O 0.778 0.204 -0.227", "Si 1.699 0.599 1.276", "O 3.115 0.316 0.416", "O 0.914 -0.700 2.044", "O 1.004 2.099 1.392", "F 2.619 0.900 2.715", "O -3.353 0.349 -0.946", "O -1.610 -0.530 1.247", "O 1.504 -2.062 -1.663", "H -0.741 0.106 -3.587", "H -1.425 -2.447 -0.693", "H -1.904 2.659 0.224", "H 3.910 0.393 0.963", "H 1.153 -0.799 2.978", "H 0.220 2.232 0.792", "H 1.220 -0.523 -0.723", "H -3.966 0.367 -0.199", "H -2.116 0.041 1.845", "H -0.718 -0.664 1.675", "H 1.728 -1.866 -2.585", "H 0.505 -2.080 -1.634"], "saddle 2": ["O -0.462 -1.821 -2.152", "Zr -0.423 -1.465 -0.150", "O -2.383 -0.944 0.151", "O -0.579 -3.418 0.413", "O -0.192 0.698 -0.561", "Si -0.927 2.381 0.747", "O -2.418 1.727 0.525", "O -0.272 3.331 -0.445", "O 0.053 1.726 1.881", "F -1.431 3.690 1.635", "O 0.364 -0.885 1.697", "O 1.907 -1.774 -0.571", "O 2.479 0.833 -0.840", "H 0.273 -1.889 -2.774", "H -3.032 -1.502 0.601", "H -0.529 -3.759 1.316", "H -2.455 0.751 0.338", "H 0.223 2.859 -1.128", "H 0.239 0.743 1.809", "H -0.552 0.854 -1.448", "H 1.246 -1.149 1.993", "H 2.393 -2.154 0.178", "H 2.304 -0.871 -0.714", "H 1.486 0.901 -0.763", "H 2.688 1.137 -1.736"], "the products' complex": ["O 1.050 1.066 0.669", "Zr 0.986 -0.345 -0.879", "O 0.543 -1.213 -2.687", "O 2.963 -0.281 -1.361", "O 1.144 -1.973 0.383", "Si -0.951 -0.759 2.878", "O -0.307 -2.220 2.557", "O -2.133 -0.352 1.839", "O 0.176 0.402 3.030", "F -1.650 -0.902 4.322", "O -1.166 -0.295 -0.571", "O 0.722 1.686 -2.079", "O -1.760 2.236 -1.200", "H 0.798 1.988 0.518", "H -0.299 -1.123 -3.152", "H 3.427 -0.529 -2.170", "H 0.274 -2.221 1.732", "H -1.824 -0.320 0.870", "H 0.561 0.714 2.144", "H 2.007 -2.402 0.481", "H -1.686 -0.871 -1.149", "H -0.165 2.074 -1.849", "H 0.724 1.576 -3.042", "H -1.781 2.772 -0.392", "H -1.653 1.292 -0.889"], "saddle 3": ["O 3.372 0.545 -0.132", "Zr 1.465 0.391 -0.825", "O 1.629 1.626 -2.423", "O 1.114 2.200 0.614", "O -0.570 0.407 -0.676", "Si -1.838 0.185 0.303", "O -2.356 -1.320 -0.322", "O -3.274 0.987 0.059", "O -1.473 -0.380 1.848", "F -1.326 2.017 1.199", "O 1.607 -1.392 -1.753", "O -0.581 -3.111 -1.311", "O 1.198 -0.830 1.212", "H 3.720 0.848 0.717", "H 2.392 2.194 -2.595", "H 0.150 2.202 0.918", "H -3.115 -1.722 0.122", "H 1.669 2.287 1.402", "H -1.328 0.358 2.461", "H 0.879 -2.046 -1.662", "H -3.231 1.895 0.393", "H -0.973 -3.456 -2.126", "H -1.249 -2.467 -0.958", "H 1.823 -0.628 1.924", "H 0.297 -0.787 1.610"], "intermediate 2": ["O 2.973 0.640 -1.457", "Zr 1.006 0.135 -1.337", "O 0.549 0.551 -3.259", "O 0.763 2.343 -0.660", "O -0.861 0.068 -0.565", "Si -1.725 0.321 0.809", "O -1.268 2.024 0.869", "O -0.883 0.020 2.260", "O -3.355 0.737 0.809", "F -2.249 -1.403 0.844", "O 1.254 -1.897 -1.429", "O -0.336 -3.291 0.318", "O 1.562 -0.001 0.996", "H 3.563 1.095 -0.844", "H -0.339 0.482 -3.637", "H 0.001 2.366 0.010", "H -1.481 2.495 1.685", "H 1.526 2.773 -0.247", "H -3.935 -0.038 0.821", "H 2.110 -2.303 -1.628", "H -1.035 -0.873 2.604", "H -1.034 -2.632 0.509", "H 0.262 -2.825 -0.316", "H 0.784 -0.052 1.605", "H 2.149 -0.732 1.241"], "saddle 4": ["O -1.130 1.053 -2.699", "Zr -1.345 0.446 -0.796", "O -1.035 -1.689 -1.541", "O -1.275 2.292 0.065", "O 0.718 0.211 -0.259", "Si 1.743 0.584 1.137", "O 1.053 -0.746 1.956", "O 3.109 0.394 0.169", "O 1.083 2.090 1.403", "F 2.791 0.832 2.519", "O -3.341 0.164 -0.740", "O -1.467 -0.711 1.221", "O 1.426 -1.720 -1.579", "H -0.895 0.522 -3.472", "H -1.440 -1.909 -2.394", "H -1.979 2.692 0.594", "H 1.370 -0.846 2.865", "H 3.930 0.497 0.670", "H 0.261 2.272 0.888", "H 1.139 -0.668 -0.846", "H -3.881 -0.310 -0.093", "H -2.091 -0.413 1.899", "H -0.566 -0.794 1.650", "H 0.023 -1.851 -1.626", "H 1.800 -2.394 -0.993"]}, "run_times": ["search by a learned potential (OrbMol-v2) plus a model of solvation (25 atoms): 800 s on 32 vCPUs (AMD EPYC).", "convergence of saddles, with the descents to their ends, by B3LYP-D4 in C-PCM water, in PySCF, 5 runs (25 atoms): 625 to 1,368 s each on 8 vCPUs (AMD EPYC, Intel Xeon).", "relaxation of the lowest candidates by B3LYP-D4 in C-PCM water, in PySCF, 5 runs (15 to 25 atoms): 377 to 686 s each on 8 vCPUs (AMD EPYC, Intel Xeon).", "search by a learned potential (OrbMol-v2) plus a model of solvation, 5 runs (10 to 25 atoms): 97 to 1,282 s each on 16 vCPUs (AMD EPYC, Intel Xeon).", "vibrations by B3LYP-D4 in C-PCM water, in PySCF, 9 runs (15 to 25 atoms): 196 to 1,264 s each on 16 vCPUs (AMD EPYC, Intel Xeon).", "def2-TZVPD single points in PySCF, in four functionals in SMD water, and in ωB97M-V also in C-PCM and a vacuum, 9 runs (25 atoms): 579 to 842 s each on 8 vCPUs (AMD EPYC, Intel Xeon).", "relaxation of the lowest candidates by B3LYP-D4 in C-PCM water, in PySCF, 4 runs (2 to 10 atoms): 12 to 149 s each on 4 vCPUs (AMD EPYC, Intel Xeon).", "vibrations by B3LYP-D4 in C-PCM water, in PySCF, 4 runs (2 to 10 atoms): 7 to 128 s each on 4 vCPUs (AMD EPYC, Intel Xeon).", "search by a learned potential (OrbMol-v2) plus a model of solvation, 3 runs (2 to 9 atoms): 11 to 228 s each on 4 vCPUs (AMD EPYC).", "def2-TZVPD single points in PySCF, in four functionals in SMD water, and in ωB97M-V also in C-PCM and a vacuum, 5 runs (2 to 15 atoms): 11 to 393 s each on 4 vCPUs (AMD EPYC, Intel Xeon)."]}